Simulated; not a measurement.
{"formula": "Cs4GeSe4", "space_group": "P4_2/nmc", "property": "effective masses", "method": {"name": "r²SCAN+rVV10 without spin–orbit coupling or phonons, as the bare bands' conductivity masses, averaged over each edge's carriers at 300 K", "program": "The DFT code and BoltzTraP2 26.3.1", "known_error": "In our tests against HSE06 with spin–orbit coupling, r²SCAN's mean masses were 8% off for the electrons of 12 semiconductors and 13% off for the holes of nine, which were mostly too light."}, "notes": ["A carrier's mass is the harmonic mean over directions.", "The distance to the next band is the least at one k-point, among the states within 0.1 eV of the edge.", "Spin–orbit coupling splits a degenerate valence top, and can make the holes' density-of-states mass lighter.", "Coordinates of k are in the reciprocal axes of the conventional cell.", "The remaining notes are on the crystal's structure and ground state.", "The gap in r²SCAN+rVV10 is typically 20 to 30% too narrow, by our tests."], "caution": "Some of these results are doubtful; see the notes after them.", "values": {"electron_mass_mₑ": 0.98, "electron_masses_by_direction_mₑ": {"in the ab plane": 0.96, "along c": 1.0}, "electron_density_of_states_mass_mₑ": 1.6, "effective_density_of_conduction_states_at_300_K_per_cm3": 5.1e+19, "conduction_bottom_at": "Γ", "distance_to_the_next_conduction_band_eV": 0.0, "hole_mass_mₑ": 2.7, "hole_masses_by_direction_mₑ": {"in the ab plane": 3.1, "along c": 2.2}, "hole_density_of_states_mass_mₑ": 5.3, "effective_density_of_valence_states_at_300_K_per_cm3": 3e+20, "valence_top_at": "Γ", "distance_to_the_next_valence_band_eV": 0.0}, "structure": {"origin_choice": 2, "cell": {"a": 9.894, "c": 7.351}, "sites": [["Cs", "8g", 0.25, 0.0291, 0.5898], ["Ge", "2a", 0.75, 0.25, 0.75], ["Se", "8g", 0.25, 0.5495, 0.0732]], "relaxed_in": "r²SCAN+rVV10", "starting_structure": "a calculated one from the Alexandria database"}, "ground_state": {"method": "r²SCAN+rVV10", "program": "dft", "energy_above_hull_meV_per_atom": 16, "magnetic_order": "none"}, "notes_on_the_results": {"notes": ["Two bands meet at the valence top, to within 5 meV.", "With spin–orbit coupling the conduction bottom is at a point near k = (0, 0, 0.35), so the electrons' masses may differ from these.", "The remaining notes are on the crystal's structure and ground state.", "The crystal lies 16 meV per atom above another structure of this formula, one built by analogy with a form of Cs₄SiSe₄, in space group P-43n."]}, "run_times": {"this_property": ["r²SCAN+rVV10 single point with band energies, 6 runs (18 atoms, 3×3×3 k-mesh): from 13 s (bands at 15 k-points) to 98 s (bands at 320 k-points) on 16 vCPUs (Intel Xeon), summing to 5.4 min.", "BoltzTraP2, band interpolation and Boltzmann transport (18 atoms, 12 bands, 342 irreducible k-points): 6 s on 4 vCPUs (AMD EPYC).", "Together these used 87 vCPU-minutes."]}}